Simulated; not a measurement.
{"formula": "BAs", "space_group": "F-43m", "property": "a dopant's or impurity's charge states, levels and formation energy", "of": {"defect": "interstitial K"}, "series": ["Guests between the atoms in BAs (F-43m)", "K between the atoms in different crystals"], "results": {"r²SCAN": {"method": {"name": "r²SCAN supercell at one k-point, searched from several starting structures in PBEsol, corrected for its size, and set against HSE06's band edges, with the energies of the states that are stable or nearly so from a larger supercell of 128 atoms at four k-points", "program": "VASP 6.6.1 for the supercells and the alignment of the band edges, and our DFT code for the host's permittivities, gap in HSE06 and competing phases, with our own scripts for the search, the relaxations and the size correction", "known_error": "As it's run here, against 10 measured levels of interstitials (all in Si or Ge), this method was 0.08 eV off on average, or 7% of the gap (18% at worst), where guessing mid-gap is 27% off. Any that it didn't find in the gap (2) count as at its edge. That passed our mark. The tests of the method as it's run here weren't blind: the calculation, and our rules for which values count, were refined after results on those cases had been seen, though nothing was fitted to them. Formation energies were checked only for 8 interstitial 3d metals in Si, and were 0.43 eV (16%) from measured ones on average, and mostly too low.", "formation_energies": "They are VASP's, all raised by 0.01 eV, which is our DFT code's difference from it on single points at a charge of +1, each with its own elements. That is because VASP's PAW files here are lighter."}, "values": {"host_band_gap_in_HSE06_eV": 1.83, "stable_charges": [1], "further_charges_may_be_stable": true, "transition_levels": [], "formation_energy_with_fermi_level_at_valence_band_top_eV": {"+1": 10.12}, "formation_energy_with_fermi_level_in_mid_gap_eV": 11.03, "growth_for_these_energies": {"favours_the_defect": "most", "chemical_potentials_from_elements_at_0_K_eV": {"K": -1.74}, "in_equilibrium_with": ["the phases into which the crystal would decompose, in its place", "elemental As", "solid KAs₁₅ (structure by analogy)"]}}, "bader_charges": {"method": "Bader's partition of r²SCAN's density in our DFT code, on VASP's structures and spins, in units of e. They are usually much smaller than formal charges.", "by_the_cell's_charge": {"+1": {"guest": 0.43, "nearest_neighbours": [{"element": "B", "count": 4, "mean_charge": 0.11, "in_the_perfect_crystal": 0.21}, {"element": "As", "count": 6, "mean_charge": -0.22, "in_the_perfect_crystal": -0.21}]}, "−1": {"guest": 0.59, "nearest_neighbours": [{"element": "B", "count": 4, "mean_charge": 0.09, "in_the_perfect_crystal": 0.21}, {"element": "As", "count": 5, "mean_charge": -0.31, "in_the_perfect_crystal": -0.21}]}}}, "second_code": {"method": "Our DFT code repeated the stable states in r²SCAN as single points on VASP's structures and spins, with its own PAW files and its own energies of the elements. It then searched each for a lower electronic state, with the spin free and the atoms held. The structures, the band edges, any change in a larger supercell and any hydrogen-like estimate are taken from the first calculation, so those aren't checked.", "formation_energy_from_the_elements_in_mid_gap": {"VASP_eV": 9.28, "dft_eV": 9.29, "difference_as_percent": 0.1}, "search_by_charge": {"+1": "It found no state more than 0.05 eV lower.", "−1": "It found no state more than 0.05 eV lower."}}}, "HSE06": {"method": {"name": "HSE06 supercell at one k-point, with the atoms relaxed from where r²SCAN left them after a search in PBEsol, and corrected for its size, with r²SCAN's changes of energy in a larger supercell of 128 atoms at four k-points", "program": "Our DFT code, after the semilocal runs in VASP 6.6.1, with our own scripts for the search, the relaxations and the size correction", "known_error": "As it's run here, against 9 measured levels of interstitials (all in Si or Ge), this method was 0.13 eV off on average, or 12% of the gap (28% at worst), where guessing mid-gap is 26% off. Any that it didn't find in the gap (2) count as at its edge. That missed our pass mark, since it lacked over a fifth of the levels. It gave no value for 1 more. The tests of the method as it's run here weren't blind: the calculation, and our rules for which values count, were refined after results on those cases had been seen, though nothing was fitted to them."}, "values": {"host_band_gap_eV": 1.83, "stable_charges": [1], "further_charges_may_be_stable": true, "transition_levels": []}}, "DD-RSH-CAM": {"method": {"name": "DD-RSH-CAM supercell at one k-point, with the atoms relaxed from where r²SCAN left them after a search in PBEsol, and corrected for its size, with r²SCAN's changes of energy in a larger supercell of 128 atoms at four k-points", "program": "Our DFT code, after the semilocal runs in VASP 6.6.1, with our own scripts for the search, the relaxations and the size correction", "known_error": "As it's run here, against 9 measured levels of interstitials (all in Si or Ge), this method was 0.23 eV off on average, or 20% of the gap (54% at worst), and mostly too high, where guessing mid-gap is 26% off. Any that it didn't find in the gap (2) count as at its edge. That missed our pass mark, since it lacked over a fifth of the levels. It gave no value for 1 more. The tests of the method as it's run here weren't blind: the calculation, and our rules for which values count, were refined after results on those cases had been seen, though nothing was fitted to them."}, "values": {"host_band_gap_eV": 1.79, "stable_charges": [1], "further_charges_may_be_stable": true, "transition_levels": []}}}, "agreement": "The functionals r²SCAN, HSE06 and DD-RSH-CAM agree that this defect can turn positive (a donor level), and that it is stable at a charge of +1. A level counts here however deep it is, and needn't dope the crystal. Further charges may be stable in each. These results aren't independent: the hybrids start from r²SCAN's structures and spins, or from each other's, and try no other charge, and r²SCAN takes HSE06's band edges.", "formation_energy_from_the_elements_in_mid_gap": {"about": "The guest comes from its element at 0 K, and any atom that it replaces returns to its own, so no compound limits their chemical potentials. The Fermi level is in the middle of HSE06's gap, and each method has its own lowest charge there. The elements have r²SCAN's structures and magnetic orders in each method, but for weak moments and moves worth under 0.05 eV, and any change that r²SCAN found in a larger supercell is added in each. Unless it's noted otherwise, the r²SCAN and rev-vdW-DF2 values are VASP's, shifted by our DFT code's difference from it on single points in r²SCAN. The HSE06 value comes from the same code and supercells as its levels, with no dispersion forces. The rev-vdW-DF2 value comes from single points in VASP on r²SCAN's structures and spins, at each charge within 0.5 eV of the lowest in r²SCAN. HSE06's and rev-vdW-DF2's formation energies haven't been checked against measurements.", "r²SCAN": {"program": "VASP, shifted towards our DFT code", "charge": 1, "energy_eV": 9.29}, "HSE06": {"program": "our DFT code", "charge": 1, "energy_eV": 9.38, "by_charge_with_fermi_level_at_valence_band_top_eV": {"+1": 8.47}}, "rev-vdW-DF2": {"program": "VASP, shifted towards our DFT code", "charge": 1, "energy_eV": 8.83}, "agreement": {"on_the_sign": "they agree", "spread_eV": 0.55, "spread_as_percent_of_the_mean_size": 6}}, "explaining_quantities": {"about": "These are for the first supercell, and the charges that came out stable, except those whose energy is only an estimate. Each functional relaxes from the last one's structure, and stops once it's predicted to gain under 8 meV more (16 in r²SCAN, after its first step), so distances may be a few hundredths of an Å off its own minimum, or still the last one's. One k-point can split bonds that should be equal, by as much as 6% for a soft centre in a narrow gap, and so a splitting of that size doesn't show a real distortion. A guest's move off its site may be false too. Orbitals are Kohn–Sham ones at the supercell's one k-point, which misses the band edges, and count from that functional's own valence-band top with no correction for the cell's charge, so they aren't transition levels. The nearest atoms needn't all be bonded.", "host_band_edges_on_r²SCAN's_structure_with_the_mean_potentials_aligned": {"r²SCAN": {"valence_band_top_eV": 0.0, "conduction_band_bottom_eV": 1.37}, "HSE06": {"valence_band_top_eV": -0.3, "conduction_band_bottom_eV": 1.52}}, "host_static_permittivity_in_r²SCAN_principal_values": [9.4, 9.4, 9.4], "r²SCAN": {"moments_and_shares": "within VASP's atomic spheres", "by_charge": {"+1": {"no_atom_moved_in_this_functional": true, "nearest_atoms_Å": {"B": [2.24, 2.24, 2.24, 2.25], "As": [2.55, 2.55, 2.55, 2.55, 2.55, 2.55]}, "largest_move_of_a_host_atom_Å": 0.18, "the_cell's_moment_μB": 0, "highest_filled_orbital": {"eV": -0.39, "percent_on_the_guest": 1}, "lowest_empty_orbital": {"eV": 1.76, "percent_on_the_guest": 11}}, "-1": {"is_settled": false, "nearest_atoms_Å": {"As": [2.43, 2.57, 2.6, 2.89, 2.96, 3.0], "B": [2.55, 2.56, 2.78, 2.84, 3.04]}, "largest_move_of_a_host_atom_Å": 1.36, "the_cell's_moment_μB": 0, "highest_filled_orbital": {"eV": 0.58, "percent_on_the_guest": 4}, "lowest_empty_orbital": {"eV": 1.94, "percent_on_the_guest": 3}}}}, "HSE06": {"moments_and_shares": "Hirshfeld's and Voronoi's, in our DFT code", "by_charge": {"+1": {"no_atom_moved_in_this_functional": true, "nearest_atoms_Å": {"B": [2.24, 2.24, 2.24, 2.25], "As": [2.55, 2.55, 2.55, 2.55, 2.55, 2.55]}, "largest_move_of_a_host_atom_Å": 0.18, "the_cell's_moment_μB": 0, "highest_filled_orbital": {"eV": -0.47, "percent_on_the_guest": 1}, "lowest_empty_orbital": {"eV": 2.25, "percent_on_the_guest": 3}}, "-1": {"is_settled": false, "nearest_atoms_Å": {"As": [2.44, 2.57, 2.6, 2.9, 2.95, 3.0], "B": [2.55, 2.56, 2.77, 2.83, 3.04]}, "largest_move_of_a_host_atom_Å": 1.36, "the_cell's_moment_μB": 0, "highest_filled_orbital": {"eV": 0.6, "percent_on_the_guest": 2}, "lowest_empty_orbital": {"eV": 2.45, "percent_on_the_guest": 1}}}}, "DD-RSH-CAM": {"moments_and_shares": "Hirshfeld's and Voronoi's, in our DFT code", "by_charge": {"+1": {"no_atom_moved_in_this_functional": true, "nearest_atoms_Å": {"B": [2.24, 2.24, 2.24, 2.25], "As": [2.55, 2.55, 2.55, 2.55, 2.55, 2.55]}, "largest_move_of_a_host_atom_Å": 0.18, "the_cell's_moment_μB": 0, "highest_filled_orbital": {"eV": -0.46, "percent_on_the_guest": 1}, "lowest_empty_orbital": {"eV": 2.21, "percent_on_the_guest": 3}}, "-1": {"is_settled": false, "nearest_atoms_Å": {"As": [2.44, 2.57, 2.61, 2.9, 2.95, 3.0], "B": [2.55, 2.56, 2.77, 2.83, 3.03]}, "largest_move_of_a_host_atom_Å": 1.36, "the_cell's_moment_μB": 0, "highest_filled_orbital": {"eV": 0.55, "percent_on_the_guest": 2}, "lowest_empty_orbital": {"eV": 2.41, "percent_on_the_guest": 1}}}}}, "structure": {"host": {"relaxed_in": "r²SCAN", "relaxed_by": "our DFT code", "cell": {"a": 4.784}, "sites": [["B", "4a", 0, 0, 0], ["As", "4c", 0.25, 0.25, 0.25]], "starting_structure": "a measured one from the Crystallography Open Database"}, "defect_in_r²SCAN": {"supercell_vectors_Å": [[-7.177, 0.0, 7.177], [0.0, 7.177, 7.177], [-7.177, 7.177, 0.0]], "the_16_nearest_atoms_from_the_guest_by_charge_Å": {"+1": [["B", -1.28, -1.29, 1.3], ["B", 1.29, 1.29, 1.3], ["B", -1.3, 1.3, -1.29], ["B", 1.3, -1.3, -1.29], ["As", -2.55, 0.01, 0.01], ["As", -0.01, 2.55, 0.01], ["As", 2.55, -0.01, 0.01], ["As", 0.0, 0.0, 2.55], ["As", 0.0, 0.0, -2.55], ["As", 0.01, -2.55, 0.01], ["B", 1.21, 1.21, -3.62], ["B", -1.21, -1.21, -3.62], ["B", 1.21, 3.63, -1.2], ["B", -3.63, -1.21, -1.2], ["B", -1.21, -3.63, -1.2], ["B", 3.63, 1.21, -1.2]], "-1, not settled": [["As", -1.9, -1.09, 1.05], ["B", 0.23, 1.77, -1.82], ["B", -0.1, -1.82, 1.8], ["As", 1.17, 2.28, 0.12], ["As", 1.16, -0.21, -2.32], ["B", 2.23, 0.87, 1.42], ["B", 2.23, -1.49, -0.93], ["As", -1.72, 1.6, -1.69], ["As", 1.1, -0.39, 2.72], ["As", 1.09, -2.78, 0.35], ["B", -2.46, 0.82, 1.58], ["B", -2.46, -1.62, -0.88], ["As", 3.47, -0.33, 0.26], ["As", -1.23, 2.03, 2.66], ["B", -0.09, 3.27, 1.45], ["As", -1.23, -2.72, -2.09]]}}}, "notes": {"on all the methods": ["Charges from +1 to −3 were calculated, in a supercell of 54 atoms whose images lie 10.1 Å apart. There, at one mean-value k-point, away from Γ, VASP relaxed 94 defect structures with PBEsol, and then, with r²SCAN, the best at each charge that the defect held. A relaxation stops, often at its first step in the second functional, once it is predicted to gain under 4 meV more in the first or 8 meV in the second (16 after its first step), and that gain is counted. One that runs out of steps may have up to 50 meV left. The size correction (after Kumagai and Oba) uses a static permittivity of 9.4. Of the structures in PBEsol, 60 began from random places, at charges of +1, 0 and −1. An earlier best structure at each such charge was also relaxed further in PBEsol, towards a tolerance of 0.2 meV. Where PBEsol left other forms near the best there, the lowest few were relaxed in r²SCAN too. Last, four in PBEsol began from the best structure of a nearby charge. That stage, with its finds carried to nearby charges, lowered the first supercell's own state by 0.23 eV at 0 and 1.47 eV at −1.", "At a charge of −1 the defect has more electrons than its kind usually holds. The extra electrons may be trapped on the host's atoms beside it, and no run shows whether they would be lower if trapped far away.", "Only its likeliest places and some random ones were calculated, so a lower one may have been missed.", "A guest that takes a host atom's site, and leaves that atom between the others, can count as this defect too, but the search often misses such forms. The values aren't compared with those of the two as separate defects, which may cost less.", "Only the nearest neighbours are listed, so longer bonds may be left out.", "Every value leaves out spin–orbit coupling, which in r²SCAN narrows the host's gap by 0.07 eV (5%).", "The host was relaxed with its symmetry kept. On a coarser k-mesh that both codes took, VASP's gap with the supercell's PAW files differs from our DFT code's in HSE06 by +0.004 eV (+0.2%), and in DD-RSH-CAM by +0.047 eV (+2.6%). The conduction-band bottom is set by our DFT code's gap, so depths below it from VASP's cells would change by as much against VASP's own.", "DD-RSH-CAM's share of exact exchange comes from the electronic permittivity in r²SCAN, and wasn't made self-consistent. Fitted to the screening in the random-phase approximation on r²SCAN's bands, its inverse range is 1.37 Å⁻¹.", "The search can still miss a lower structure. In 91 settled defects of a random sample, twelve further random starting structures at each charge that they held lowered the least energy at some Fermi level by over 0.1 eV in 11, in r²SCAN's first supercell. The median of those falls was 0.4 eV (17% of the gap), and the largest 1.9 eV. Counting unstable charges too, 27 of 424 states fell by over 0.1 eV. This record's search had one more round than was tested there, and how often that still misses a structure wasn't measured.", "At a charge of 0, the search's last stage replaced its earlier state, for a gain of under 0.5 eV. That earlier state could still be the lower in a larger supercell or a hybrid.", "To scale any error here, 0.1 eV is 5.5% of this crystal's gap in HSE06. The tests and other runs of ours that the methods' notes cite mostly used earlier builds of the programs."], "on r²SCAN": ["Aligned by the mean electrostatic potential, HSE06's valence-band top lies 0.30 eV below r²SCAN's, and its conduction-band bottom 0.15 eV above r²SCAN's, whose gap is 1.37 eV with the supercell's settings. Unless it is said below, a deep level stays put while those edges move, so its depth changes by that edge's shift.", "With r²SCAN, VASP also relaxed the states that are stable or nearly so in a larger supercell, of 128 atoms whose images lie 13.5 Å apart, and corrected them likewise. That changed their energies by −0.27 eV at +1, −0.13 eV at 0 and −0.12 eV at −1. In that cell they and the perfect crystal were last relaxed with four k-points in place of one, which by itself changed their energies by up to 0.18 eV. The results include those changes, while the structures are the first cell's. Any other charge takes the change of the nearest one that was repeated. Counting from the valence-band top, the first cell alone gave (+1/−1) at 1.44 eV. Not all of that is settled. A still larger cell might move the formation energy by up to as much again, either way.", "At a charge of +1, it has 4 B at 2.24 Å and 6 As at 2.55 Å. At a charge of −1, it has 5 As at 2.43 to 2.96 Å and 4 B at 2.55 to 2.84 Å, and one B atom has moved 1.4 Å away from it, and two As have formed a bond of 2.52 Å.", "These energies put the crystal 23 meV per atom above its competing phases of other formulas, which is within the functional's error, so it is taken as level with them, which narrows the chemical potentials' range or fixes them. From its element at 0 K, whatever else that would form, it costs 1.74 eV less.", "A charge more negative than 0 would be unusual for this defect, and isn't counted. Whether a charge more negative than +1 is stable isn't known, since that turns on an energy that this method can't give.", "These numbers aren't settled, and are only for information. With the Fermi level at the valence-band top, the formation energy came out at 13.14 eV at a charge of −1, 17.41 eV at −2 and 20.53 eV at −3. Counted from the valence-band top, the runs put the level (+1/−1) at 1.51 eV.", "The chemical potentials rest on energies at 0 K in r²SCAN, by our DFT code, of the elements, the host and any competing phases, each relaxed within its symmetry and searched for lower magnetic states in small cells. Those phases were picked from lists of known and predicted crystals by earlier calculations and learned potentials' estimates, so one may have been missed. Unmeasured cells that seem to be only the host with a little of the guest weren't counted.", "The potentials depend on a compound of which our lists have no measured structure. If it isn't really so stable, the defect would usually cost less."], "on HSE06": ["Our DFT code then relaxed the perfect cell and five of the defect's structures in HSE06, on the same lattice. The perfect cell's atoms hardly moved. The valence-band top is the perfect cell's highest level, moved by HSE06's step from its k-point to the true top, and the gap of 1.8 eV is HSE06's by our DFT code.", "The study in r²SCAN has these doubts. A charge more negative than 0 would be unusual for this defect, and isn't counted. Whether a charge more negative than +1 is stable isn't known, since that turns on an energy that this method can't give. The hybrid started only from its structures, so a level beside a charge of −1 isn't settled here either.", "At each structure's end our DFT code searched for a lower electronic state, with the net spin free. The atoms were held in that search, so it can miss a state that is lower only once they have moved. For the states that count it found none more than 0.03 eV lower.", "With r²SCAN, VASP also relaxed the states that are stable or nearly so in a larger supercell, of 128 atoms whose images lie 13.5 Å apart, and corrected them likewise. That changed their energies by −0.27 eV at +1, −0.13 eV at 0 and −0.12 eV at −1. In that cell they and the perfect crystal were last relaxed with four k-points in place of one, which by itself changed their energies by up to 0.18 eV. HSE06 wasn't run in that cell, and its energies at those charges are given the same changes. Any other charge takes the change of the nearest one that was repeated.", "As the Fermi level rises through the gap, the defect's charge seems to go from +1 to −1. (+1/−1) isn't settled, and came out 1.53 eV above the valence-band top and 0.29 eV below the conduction-band bottom. It takes more than one electron at once (negative U), and there the charge 0 lies 0.25 eV higher by a hydrogen-like estimate.", "Counting from the valence-band top, the study from r²SCAN's energies, in the same gap, has (+1/−1) at 1.51 eV. Not all of that study's levels are settled.", "At a charge of +1, it has 4 B at 2.24 Å and 6 As at 2.55 Å. At a charge of −1, it has 5 As at 2.44 to 2.95 Å and 4 B at 2.55 to 2.83 Å, and one B atom has moved 1.4 Å away from it, and two As have formed a bond of 2.53 Å.", "The defect's own relaxation in HSE06 gained 0.00 eV at +1, 0.01 eV at 0, 0.00 eV at −1, 0.00 eV at −2 and 0.01 eV at −3."], "on DD-RSH-CAM": ["Our DFT code then relaxed the perfect cell and five of the defect's structures in DD-RSH-CAM, on the same lattice. The perfect cell's atoms hardly moved. The valence-band top is the perfect cell's highest level, moved by DD-RSH-CAM's step from its k-point to the true top, and the gap of 1.8 eV is DD-RSH-CAM's by our DFT code. DD-RSH-CAM's share of exact exchange falls from 100% at short range to 11% at long range, which is the inverse of the crystal's electronic permittivity, and is half way between at 0.3 Å.", "The study in r²SCAN has these doubts. A charge more negative than 0 would be unusual for this defect, and isn't counted. Whether a charge more negative than +1 is stable isn't known, since that turns on an energy that this method can't give. The hybrid started only from its structures, so a level beside a charge of −1 isn't settled here either.", "At each structure's end our DFT code searched for a lower electronic state, with the net spin free. The atoms were held in that search, so it can miss a state that is lower only once they have moved. For the states that count it found none more than 0.03 eV lower.", "With r²SCAN, VASP also relaxed the states that are stable or nearly so in a larger supercell, of 128 atoms whose images lie 13.5 Å apart, and corrected them likewise. That changed their energies by −0.27 eV at +1, −0.13 eV at 0 and −0.12 eV at −1. In that cell they and the perfect crystal were last relaxed with four k-points in place of one, which by itself changed their energies by up to 0.18 eV. DD-RSH-CAM wasn't run in that cell, and its energies at those charges are given the same changes. Any other charge takes the change of the nearest one that was repeated.", "As the Fermi level rises through the gap, the defect's charge seems to go from +1 to −1. (+1/−1) isn't settled, and came out 1.49 eV above the valence-band top and 0.31 eV below the conduction-band bottom. It takes more than one electron at once (negative U), and there the charge 0 lies 0.26 eV higher by a hydrogen-like estimate.", "Counting from the valence-band top, the study from r²SCAN's energies, in HSE06's gap of 1.8 eV, has (+1/−1) at 1.51 eV. That puts (+1/−1) 0.31 eV below HSE06's conduction-band bottom. Not all of that study's levels are settled.", "At a charge of +1, it has 4 B at 2.24 Å and 6 As at 2.55 Å. At a charge of −1, it has 5 As at 2.44 to 2.95 Å and 4 B at 2.55 to 2.83 Å, and one B atom has moved 1.4 Å away from it, and two As have formed a bond of 2.52 Å.", "The defect's own relaxation in DD-RSH-CAM gained 0.00 eV at +1, 0.01 eV at 0, 0.00 eV at −1, 0.00 eV at −2 and 0.00 eV at −3."]}, "run_times": ["HSE06 single point, with a search for lower states, in our DFT code (54 atoms): 76 s on 8 vCPUs (AMD EPYC).", "HSE06 relaxation, with a search for lower states, in our DFT code, 6 runs (54 to 55 atoms): 43 to 365 s each on 8 vCPUs (AMD EPYC, Intel Xeon).", "HSE06 band edges of the host in our DFT code (2 atoms): 4 s on 16 vCPUs (AMD EPYC).", "DD-RSH-CAM single point, with a search for lower states, in our DFT code (54 atoms): 85 s on 8 vCPUs (AMD EPYC).", "DD-RSH-CAM relaxation, with a search for lower states, in our DFT code, 6 runs (54 to 55 atoms): 68 to 598 s each on 8 vCPUs (AMD EPYC, Intel Xeon).", "DD-RSH-CAM band edges of the host in our DFT code (2 atoms): 4 s on 16 vCPUs (AMD EPYC).", "HSE06 single point of a reference in our DFT code (1 atoms): 9 s on 8 vCPUs (AMD EPYC).", "r²SCAN single point, with a search for lower states, in our DFT code, 3 runs (54 to 55 atoms): 45 to 54 s each on 8 vCPUs (AMD EPYC, Intel Xeon).", "r²SCAN single point of a reference in our DFT code (1 atoms): 6 s on 8 vCPUs (Intel Xeon).", "G₀W₀ of the host in our DFT code (2 atoms): 21 s on 16 vCPUs (Intel Xeon).", "G₀W₀ of a doped supercell in our DFT code, 2 runs (55 atoms): 22 to 27 s each on 16 vCPUs (AMD EPYC)."]}